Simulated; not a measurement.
{"layers_of": "C6H6", "formula": "C6H6", "series": "Only the coverage changes.", "abbreviations": {"C6H6": "benzene, C6H6"}, "face": "Ru(0001)", "about": "Part of a network of reactions for the thermal atomic layer deposition of Ru on itself. The slab was cut from the crystal at rev-vdW-DF2's lattice (a = 2.711, c = 4.276 Å), and is 6.4 Å thick, with its lowest 50% of atoms held. In rev-vdW-DF2's tests of this slab with Cl, CO and an adatom, a finer k-mesh than the energies' moved an energy of adsorption by up to 0.01 eV (0.5%), a wider cell (where the site was the same) by 0.01 eV (0.6%), and more held layers by 0.07 eV (3.3%), where the percentages are of those energies' mean size.", "method": "Plane-wave PAW DFT in our DFT code. rev-vdW-DF2 made the structures and vibrations, from starts that learned potentials proposed, and r²SCAN+rVV10, optB88-vdW and RPBE are single points on those structures. optB88-vdW is close kin to rev-vdW-DF2, so their agreement shows little. RPBE has no dispersion, so it binds large fragments too weakly, to the slab and to each other. A star marks what is adsorbed. Energies are electronic, with no zero-point energy unless they say so. PET-MAD ran with D3 dispersion. The slab is Ru64, with its lowest 32 atoms held, in a cell of 1.02 nm² by 25 Å, with a dipole correction. Its k-mesh is 2×2 shifted for structures and 3×3 shifted for energies, which are extrapolated from a Gaussian smearing of 0.2 eV. Each energy had a search for lower electronic states. rev-vdW-DF2's also tested for a magnet, and the other methods have spin only where it found one. Each layer is the lowest that was found with every copy whole and touching the slab, and with no atom of the slab over about 1.8 Å from its site. It has to repeat with the cell, so an order that doesn't fit is missed. Copies may not come within bonding distance, of about 1.25 single bonds, except by metal, Si or B atoms, or as bare P. Nothing here tests a layer against breaking up, or against a compound of the film. The cell holds only a few copies, and some counts can't pack evenly in it. So where the binding jumps, and by how much, depends on the cell as well as on the ligand. ", "known_errors": ["Against 9 binding energies of H, O and small molecules on Ru, Rh and Ir, derived from measurements, the mean absolute error was 0.33 eV (29% of the mean size) in rev-vdW-DF2, 0.49 (43%) in r²SCAN+rVV10, 0.33 (29%) in optB88-vdW and 0.29 (25%) in RPBE. In rev-vdW-DF2, all of them were too strong. RPBE's error is mostly that of NH₃ and two alkanes, which it binds too weakly or not at all. In rev-vdW-DF2, 7 differences between them of over 0.2 eV (0.61 on average) were 25% off, and 100% had the right sign. So rev-vdW-DF2 missed our pass mark (0.2 eV and 25%, with differences under 50% off and 85% right in sign). Trends between faces are barely tested. No measured case had a halogen, a precursor or a large ligand, or was on Mo or a compound.", "Against the 7 densest layers seen in vacuum on Ru and Rh, the mean absolute error was 0.10 of a layer (17% of the mean size) in rev-vdW-DF2, 0.14 (23%) in r²SCAN+rVV10, 0.10 (17%) in optB88-vdW and 0.08 (14%) in RPBE. Ours end where one more molecule binds by under 30 kT, partly at assumed temperatures, and Cl's and Br's were 56% and 31% too dense in rev-vdW-DF2, though slow sticking may limit the measured ones. Against 2 measured falls of binding with coverage on Ru, the mean absolute error was 0.18 eV (41% of the mean size) in rev-vdW-DF2, 0.15 (34%) in r²SCAN+rVV10, 0.18 (40%) in optB88-vdW and 0.07 (16%) in RPBE. So rev-vdW-DF2 met our pass mark (20% in the layers, and 0.2 eV and 50% in the falls). No measured case was of a large ligand, or on Mo or a compound.", "For 42 random fragments and faces, a search twice as long from another seed differed by 0.010 eV a copy on average over 216 counts (4% of their mean change with coverage), and 0.24 at worst, where no atom of the slab had moved by over 0.8 Å. Where one had, it was 0.037 eV a copy on average over 69 counts (11% of their mean change with coverage), and 0.23 at worst.", "In 54 random cases with no spin in the narrower cells, VASP's r²SCAN+rVV10 gave the changes in a copy's mean energy with coverage within 0.011 eV of this program's on average (2.4% of their mean size), and 0.05 eV at worst."], "search": "At each count the learned potential PET-MAD began 64 to 96 relaxations, of ordered and random arrangements and of changes to the lowest. Another learned potential also ranked the lowest, with short anneals. DFT relaxed up to 5 of each count, and a lower one may exist.", "reaction": "C6H6(g) → C6H6*", "how_to_read": "A further copy's energy is the mean for those added since the row before. Structures have z from the clean slab's highest atom, and leave out H. Distances between copies leave out H.", "clean_face_in_rev-vdW-DF2": {"sides_Å": [[10.84, 0.0], [-5.42, 9.39]], "repeats_of_its_smallest_cell": 16, "work_function_eV": 5.3, "highest_atoms_Å": "Ru 0.01 1.56 -2.06; Ru -1.35 3.91 -2.06; Ru -2.70 6.26 -2.06; Ru -4.06 8.60 -2.06; Ru 2.72 1.56 -2.06; Ru 1.36 3.91 -2.06; Ru 0.01 6.26 -2.06; Ru -1.35 8.60 -2.06; Ru 5.43 1.56 -2.06; Ru 4.07 3.91 -2.06; Ru 2.72 6.26 -2.06; Ru 1.36 8.60 -2.06; Ru 8.14 1.56 -2.06; Ru 6.78 3.91 -2.06; Ru 5.43 6.26 -2.06; Ru 4.07 8.60 -2.06; Ru 1.36 0.78 0.00; Ru 0.00 3.13 0.00; Ru -1.35 5.48 0.00; Ru -2.71 7.82 0.00; Ru 4.07 0.78 0.00; Ru 2.71 3.13 0.00; Ru 1.36 5.48 0.00; Ru 0.00 7.82 0.00; Ru 6.78 0.78 0.00; Ru 5.42 3.13 0.00; Ru 4.07 5.48 0.00; Ru 2.71 7.82 0.00; Ru 9.49 0.78 0.00; Ru 8.13 3.13 0.00; Ru 6.78 5.48 0.00; Ru 5.42 7.82 0.00"}, "layers": [{"copies": 1, "per_nm²": 1.0, "each_further_copy_eV": {"rev-vdW-DF2": -2.45, "r²SCAN+rVV10": -2.83, "optB88-vdW": -2.2, "RPBE": -0.64, "range": "2.19 eV, 108% of their mean size (0.63 eV without RPBE)", "signs": "agree"}, "in_rev-vdW-DF2": {"copies_by_their_bonds": {"C to 1 Ru (×3)": 1}, "bonds_to_the_slab_Å": {"C–Ru": "2.16"}, "mean_bader_charge_e": -0.34, "work_function_eV": 4.29, "largest_move_of_a_slab_atom_Å": 0.06, "structure_Å": "C -2.64 -1.49 2.20; C -1.38 -2.19 2.13; C -0.12 -1.49 2.18; C -0.14 -0.05 2.13; C -1.38 0.69 2.19; C -2.62 -0.05 2.13"}}, {"copies": 2, "per_nm²": 2.0, "each_further_copy_eV": {"rev-vdW-DF2": -1.96, "r²SCAN+rVV10": -2.24, "optB88-vdW": -1.83, "RPBE": -0.1, "range": "2.14 eV, 140% of their mean size (0.41 eV without RPBE)", "signs": "agree"}, "mean_of_all_copies_eV": {"rev-vdW-DF2": -2.2, "r²SCAN+rVV10": -2.54, "optB88-vdW": -2.01, "RPBE": -0.37}, "in_rev-vdW-DF2": {"copies_by_their_bonds": {"C to 1 Ru (×6)": 2}, "bonds_to_the_slab_Å": {"C–Ru": "2.21 to 2.26"}, "to_the_nearest_other_copy_Å": "3.76", "mean_bader_charge_e": -0.49, "work_function_eV": 3.84, "largest_move_of_a_slab_atom_Å": 0.11, "structure_Å": "C -2.12 9.83 2.20; C -2.80 8.53 2.21; C -2.03 7.33 2.20; C -0.57 7.39 2.20; C 0.09 8.66 2.20; C -0.69 9.89 2.21; C -2.80 2.31 2.16; C -2.12 3.57 2.17; C -0.66 3.62 2.16; C 0.09 2.40 2.17; C -0.60 1.11 2.17; C -2.03 1.07 2.17"}}, {"copies": 3, "per_nm²": 2.9, "each_further_copy_eV": {"rev-vdW-DF2": -1.11, "r²SCAN+rVV10": -1.43, "optB88-vdW": -0.86, "RPBE": 1.31, "range": "2.74 eV, 233% of their mean size (0.57 eV without RPBE)", "signs": "differ, but only by RPBE's"}, "mean_of_all_copies_eV": {"rev-vdW-DF2": -1.84, "r²SCAN+rVV10": -2.17, "optB88-vdW": -1.63, "RPBE": 0.19}, "in_rev-vdW-DF2": {"copies_by_their_bonds": {"C to 1 Ru (×6)": 3}, "bonds_to_the_slab_Å": {"C–Ru": "2.19 to 2.39"}, "to_the_nearest_other_copy_Å": "3.20 to 3.23", "mean_bader_charge_e": -0.56, "work_function_eV": 3.55, "largest_move_of_a_slab_atom_Å": 0.1, "structure_Å": "C 3.15 3.61 2.19; C 1.72 3.59 2.14; C 0.99 4.85 2.11; C 1.69 6.10 2.11; C 3.15 6.11 2.13; C 3.87 4.88 2.19; C 8.80 1.16 2.13; C 8.77 2.62 2.15; C 7.54 3.35 2.16; C 6.25 2.68 2.12; C 6.28 1.22 2.16; C 7.50 0.49 2.15; C -5.12 8.37 2.21; C -4.39 7.14 2.15; C -2.94 7.15 2.12; C -2.24 8.40 2.12; C -2.97 9.65 2.15; C -4.40 9.64 2.21"}}, {"copies": 4, "per_nm²": 3.9, "each_further_copy_eV": {"rev-vdW-DF2": 3.85, "r²SCAN+rVV10": 3.43, "optB88-vdW": 4.35, "RPBE": 7.35, "range": "3.92 eV, 83% of their mean size (0.92 eV without RPBE)", "signs": "agree"}, "mean_of_all_copies_eV": {"rev-vdW-DF2": -0.42, "r²SCAN+rVV10": -0.77, "optB88-vdW": -0.14, "RPBE": 1.98}, "in_rev-vdW-DF2": {"copies_by_their_bonds": {"C to 1 Ru (×6)": 4}, "bonds_to_the_slab_Å": {"C–Ru": "2.17 to 2.33"}, "to_the_nearest_other_copy_Å": "2.82", "mean_bader_charge_e": -0.57, "work_function_eV": 3.52, "largest_move_of_a_slab_atom_Å": 0.09, "structure_Å": "C 5.06 3.38 2.11; C 6.39 2.93 2.11; C 7.51 3.80 2.09; C 7.18 5.20 2.11; C 5.86 5.66 2.11; C 4.74 4.78 2.08; C -0.95 9.90 2.11; C -0.62 8.50 2.09; C -1.75 7.62 2.11; C -3.07 8.08 2.11; C -3.40 9.48 2.08; C -2.27 10.35 2.11; C 9.10 -1.77 2.11; C 10.22 -0.89 2.09; C 9.89 0.51 2.11; C 8.57 0.96 2.11; C 7.45 0.09 2.08; C 7.77 -1.31 2.11; C 2.09 3.80 2.09; C 1.76 5.20 2.11; C 0.44 5.66 2.11; C -0.68 4.78 2.08; C -0.36 3.38 2.11; C 0.97 2.93 2.11"}}], "denser_layers": "The search stopped once further copies bound over 3.5 eV more weakly than a lone one on PET-MAD. Beyond 3 in the cell further copies are unbound against C6H6(g) in every method, so those rows are forced packings. A real layer may saturate well before that.", "whether_the_methods_agree_on_further_copies": {"margin_eV": 0.05, "on_each_member's_sign": {"agree": 3, "disagree": 1}, "on_each_pair's_order": {"agree": 6, "disagree": 0}}, "run_times": ["a search for a fragment's layers with the learned potential PET-MAD (124 atoms): 1,572 s on 16 vCPUs (AMD EPYC).", "anneals by molecular dynamics, and relaxations with a learned potential, and not DFT, 4 runs (76 to 112 atoms): 114 to 134 s each on one shared H100.", "relaxations with a learned potential, and not DFT, 4 runs (76 to 112 atoms): 1 to 2 s each on one shared H100.", "rev-vdW-DF2 relaxation of a slab in our DFT code, 19 runs (64 to 112 atoms): 29 to 467 s each on 16 vCPUs (AMD EPYC).", "rev-vdW-DF2 single point on a slab in our DFT code, with a search for lower electronic states, 6 runs (64 to 112 atoms): 18 to 410 s each on 16 vCPUs (AMD EPYC).", "r²SCAN+rVV10 single point on a slab in our DFT code, with a search for lower electronic states, 5 runs (64 to 112 atoms): 115 to 261 s each on 16 vCPUs (AMD EPYC).", "optB88-vdW single point on a slab in our DFT code, with a search for lower electronic states, 5 runs (64 to 112 atoms): 35 to 81 s each on 16 vCPUs (AMD EPYC).", "RPBE single point on a slab in our DFT code, with a search for lower electronic states, 5 runs (64 to 112 atoms): 31 to 70 s each on 16 vCPUs (AMD EPYC)."]}